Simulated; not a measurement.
{"material": "amorphous SiO₂/largely crystalline HfO₂ with an oxide layer of In, at 10.9×10¹⁴ cations/cm²", "family": "thinner and thicker dipole layers between amorphous silica and largely crystalline hafnia", "design": {"dopant": "In", "codopant": null, "share": 50, "cations": 12}, "added_cations_1e14_per_cm2": {"In": 10.88}, "method": "Learned potentials made this structure. NEP89 quenched the two films, and PET-MAD relaxed them, and then, with every mass set to 25 u, melted the middle of the stack at 5000 K, held it at 3200 K for 4.5 ps, cooled it to 1400 K in 9 ps and then to 100 K, and relaxed it. r²SCAN at 500 eV (PAW, Γ point, dipole correction) then relaxed it for up to 12 steps, towards 0.12 eV/Å. Atoms tagged 0 stayed where the potentials put them, and those tagged 2 moved as one body. The undoped stacks' and crystalline oxides' values were calculated beforehand in the DFT code, with the same PAW files. A threshold shift is the vacuum step of a blank, which is the same stack with a layer of HfO₂, less this stack's. The blank's layer has as many cations as this one. What HSE06 adds to the blank is taken from a blank with eight. No cell was tested for whether bonds still join the silica to the hafnia.", "check_against_measurements": "At this dose the method failed its check. With La, Al and Y, mean shifts from the blank were 0.37 V off, where predicting no shift gives 0.29, though the three came out in the measured order. From the stack with no layer, which wasn't the check's zero, they were 0.20 V off. The measured values were interpolated or scaled from other doses, and the other elements and quantities are unchecked at this one. No measured shift was compared for In.", "limits": "There is no silicon channel, gate metal or fixed charge, and the layer was put at the interface by hand. The potentials have no explicit long-range electrostatics. PET-MAD's energies favour large dipoles more than r²SCAN's do, so it probably exaggerates differences between layers. The slab's free faces can set its gap. The melt's height is fixed by an assumed volume for each oxide, which the added thickness mostly repeats.", "note": "This is one small glass. Its step scatters from glass to glass by 0.6 to 1.2 V, depending on the layer, so only the mean of many is a prediction. A state's shares are as the DFT code divides it among the atoms, and another division would give other shares.", "zero_of_the_shifts": "The blank only adds HfO₂ to HfO₂, which should shift nothing, yet its vacuum step lies 0.41 ± 0.05 V from that of the stack with no layer, for an unknown cause. So the zero of these shifts is unsure by about that much, and those from the blank were mostly more negative than the measured ones. This layer's mean shift is negative from the blank and positive from the stack with no layer, so the calculation doesn't show which way it moves a threshold.", "threshold_shift_of_all_cells_V": {"mean": -0.212, "standard_error": 0.07, "cells": 126, "mean_from_the_stack_with_no_layer": 0.197}, "r2SCAN": {"vacuum_step_hafnia_less_silica_eV": -1.573, "slab_gap_eV": 2.638, "highest_filled_state_shares": {"O": 0.95, "Si": 0.0, "Hf": 0.01, "In": 0.04}, "lowest_empty_state_shares": {"O": 0.56, "Si": 0.03, "Hf": 0.03, "In": 0.38}, "threshold_shift_V": -0.1, "largest_force_left_eV_per_angstrom": 0.097, "dopants": {"In": {"effective_coordination_number": 4.63, "oxygen_bond_angstrom": 2.113, "share_of_its_oxygens_on_Si": 0.43, "share_of_its_oxygens_on_Hf": 0.54}}, "Si_O_Si_bridges": 39, "oxygens_on_one_Si": 18, "O_O_bonds": 0}, "structure_from_the_learned_potentials": {"cell_angstrom": [10.5, 10.5, 30.0], "elements": "O O O O O Si Si O Si Si Si Si O O O O O O Si O O O Si O Si Si O Si Si O O O O O O Si O O O O Si O O O O Si Si Si O O O Si Si Si O O O O O O O Si O O O Si O O Si Si O O Hf O O O Hf Hf O O O O Hf O O Hf O O Hf O Hf O O O Hf O O O O O Hf Hf O O O O O O O Hf O O O O O O O Hf Hf Hf Hf O O O O O Hf O O Hf Hf O O Hf Hf O O Hf Hf O Hf Hf O O In O O O O In In In O O O In In In O O O O O In In In O O O O In In O O", "tags": "000111011101001011000011101100111010001100010100101011000010011110001111122112112121112111222211122221122222211211121122211122222212112112111221111111111111111111111111111111", "positions_angstrom": [[0.65, 7.372, 8.585], [7.923, 1.244, 8.814], [8.606, 9.774, 5.801], [10.213, 6.9, 16.926], [2.647, 10.438, 11.07], [7.543, 7.004, 9.978], [7.054, 9.508, 6.243], [6.455, 7.951, 10.66], [8.246, 2.812, 9.173], [6.385, 4.549, 10.707], [3.577, 5.791, 7.176], [3.182, 9.698, 12.409], [9.646, 9.429, 8.108], [1.666, 3.479, 5.249], [8.997, 7.692, 10.102], [0.365, 2.667, 7.347], [2.262, 8.024, 16.994], [3.489, 6.244, 11.173], [6.63, 6.561, 6.979], [2.725, 1.775, 6.87], [2.504, 6.864, 6.577], [7.392, 6.573, 8.423], [4.307, 3.246, 12.085], [0.229, 0.975, 11.313], [8.814, 2.042, 14.975], [6.426, 0.661, 8.551], [5.533, 0.44, 9.858], [1.168, 5.236, 13.866], [10.016, 9.482, 6.54], [9.395, 3.806, 5.476], [9.569, 3.116, 9.989], [0.729, 4.614, 12.431], [4.822, 9.785, 12.204], [0.58, 0.2, 6.357], [6.964, 3.16, 10.145], [1.262, 1.297, 7.36], [8.175, 3.65, 7.789], [7.003, 2.709, 5.55], [7.582, 5.614, 10.864], [5.27, 5.095, 9.657], [0.353, 3.848, 6.2], [1.536, 0.612, 8.789], [5.041, 6.431, 7.267], [4.999, 1.78, 12.015], [3.737, 4.37, 6.43], [3.558, 6.726, 12.729], [5.783, 1.675, 5.859], [3.136, 2.977, 5.865], [9.879, 1.95, 16.243], [4.432, 2.27, 5.132], [3.494, 3.207, 13.452], [7.929, 3.869, 6.202], [3.682, 5.133, 10.022], [1.232, 0.136, 10.32], [6.676, 9.743, 7.816], [6.801, 7.912, 6.074], [5.627, 1.62, 7.493], [6.175, 0.134, 5.417], [5.597, 4.267, 12.111], [0.434, 5.36, 6.817], [0.163, 8.031, 6.124], [10.145, 8.406, 9.266], [0.474, 9.214, 10.38], [8.09, 3.482, 14.84], [2.796, 8.169, 12.636], [0.928, 6.899, 7.03], [2.892, 5.455, 8.607], [7.207, 5.324, 6.092], [5.717, 0.47, 11.444], [1.229, 6.809, 17.409], [3.405, 3.672, 10.767], [5.062, 6.945, 13.369], [9.966, 3.088, 19.578], [1.487, 0.424, 22.855], [10.231, 8.53, 24.865], [0.997, 2.085, 18.785], [3.813, 4.98, 17.993], [3.234, 1.841, 23.339], [1.054, 4.054, 15.003], [3.187, 3.193, 17.423], [6.736, 0.471, 24.81], [7.071, 9.622, 20.482], [10.232, 7.089, 23.342], [2.609, 10.461, 13.721], [8.085, 4.066, 20.2], [8.556, 5.946, 20.72], [4.983, 8.204, 23.052], [1.964, 9.189, 20.628], [1.475, 0.534, 20.311], [3.232, 6.992, 21.268], [4.984, 9.677, 24.44], [8.495, 5.676, 22.856], [3.234, 0.472, 24.811], [8.48, 8.202, 23.054], [1.129, 3.21, 16.771], [3.302, 1.284, 21.037], [10.167, 7.055, 21.256], [6.73, 8.53, 24.868], [4.983, 2.955, 23.048], [6.735, 5.72, 24.811], [4.984, 4.427, 24.439], [1.443, 5.958, 20.762], [5.289, 4.3, 19.469], [10.236, 5.721, 24.815], [3.234, 5.722, 24.813], [3.234, 8.532, 24.866], [8.495, 0.424, 22.856], [1.486, 5.674, 22.856], [10.236, 0.47, 24.813], [6.227, 10.238, 16.038], [10.466, 4.629, 20.686], [8.484, 2.953, 23.053], [4.734, 9.228, 19.725], [5.023, 5.248, 16.286], [7.784, 6.53, 15.626], [1.483, 8.202, 23.055], [5.579, 8.423, 17.044], [2.978, 8.491, 19.129], [3.232, 7.092, 23.341], [6.731, 7.091, 23.342], [1.484, 9.677, 24.441], [2.892, 4.839, 19.92], [9.546, 1.799, 13.488], [10.1, 4.154, 17.848], [4.988, 0.428, 22.855], [10.236, 3.28, 24.863], [8.484, 9.676, 24.441], [6.732, 3.281, 24.864], [1.486, 2.952, 23.051], [1.486, 4.426, 24.44], [8.572, 0.356, 20.657], [3.236, 3.28, 24.865], [7.244, 3.828, 17.552], [4.8, 5.831, 20.699], [6.733, 1.843, 23.34], [10.047, 10.153, 19.463], [10.27, 1.656, 21.185], [8.487, 4.426, 24.44], [5.137, 0.381, 20.715], [6.755, 1.678, 21.155], [6.73, 2.913, 19.242], [10.235, 1.839, 23.339], [4.985, 5.677, 22.854], [4.434, 6.775, 18.922], [10.324, 2.992, 11.846], [8.024, 6.722, 18.914], [10.401, 9.543, 15.825], [2.457, 10.371, 18.486], [2.009, 1.424, 16.036], [8.594, 5.506, 17.257], [9.45, 7.754, 15.015], [9.504, 0.161, 17.427], [6.644, 6.657, 21.179], [0.348, 6.546, 14.233], [7.815, 0.788, 15.192], [6.63, 8.357, 18.825], [1.973, 9.766, 15.812], [5.734, 7.07, 15.482], [8.461, 1.695, 19.081], [5.355, 1.38, 18.908], [7.202, 0.119, 11.941], [6.349, 8.948, 14.586], [7.6, 9.874, 17.518], [9.22, 10.464, 12.554], [3.576, 1.593, 14.637], [6.279, 3.683, 15.72], [4.067, 10.303, 16.029], [5.336, 1.866, 15.81], [1.363, 7.031, 19.035], [1.984, 5.387, 17.15], [3.72, 1.238, 17.605], [6.644, 8.41, 12.625], [8.756, 8.606, 13.175], [2.732, 5.763, 13.705]]}, "structure_after_r2SCAN": {"cell_angstrom": [10.5, 10.5, 30.0], "elements": "O O O O O Si Si O Si Si Si Si O O O O O O Si O O O Si O Si Si O Si Si O O O O O O Si O O O O Si O O O O Si Si Si O O O Si Si Si O O O O O O O Si O O O Si O O Si Si O O Hf O O O Hf Hf O O O O Hf O O Hf O O Hf O Hf O O O Hf O O O O O Hf Hf O O O O O O O Hf O O O O O O O Hf Hf Hf Hf O O O O O Hf O O Hf Hf O O Hf Hf O O Hf Hf O Hf Hf O O In O O O O In In In O O O In In In O O O O O In In In O O O O In In O O", "tags": "000111011101001011000011101100111010001100010100101011000010011110001111122112112121112111222211122221122222211211121122211122222212112112111221111111111111111111111111111111", "positions_angstrom": [[0.65, 7.372, 8.585], [7.923, 1.244, 8.814], [8.606, 9.774, 5.801], [10.087, 7.199, 16.725], [2.65, 10.54, 11.006], [7.552, 7.043, 9.964], [7.054, 9.508, 6.243], [6.456, 8.014, 10.598], [8.246, 2.816, 9.165], [6.405, 4.588, 10.693], [3.577, 5.791, 7.176], [3.163, 9.816, 12.346], [9.646, 9.429, 8.108], [1.666, 3.479, 5.249], [9.006, 7.712, 10.098], [0.365, 2.667, 7.347], [2.143, 8.324, 16.799], [3.507, 6.316, 11.129], [6.63, 6.561, 6.979], [2.725, 1.775, 6.87], [2.504, 6.864, 6.577], [7.392, 6.573, 8.423], [4.278, 3.367, 12.06], [0.25, 1.084, 11.306], [8.681, 2.34, 14.811], [6.426, 0.661, 8.551], [5.48, 0.536, 9.833], [1.1, 5.488, 13.694], [10.016, 9.482, 6.54], [9.395, 3.806, 5.476], [9.584, 3.134, 9.939], [0.773, 4.844, 12.236], [4.798, 9.892, 12.149], [0.58, 0.2, 6.357], [6.983, 3.188, 10.156], [1.262, 1.297, 7.36], [8.175, 3.65, 7.789], [7.003, 2.709, 5.55], [7.582, 5.666, 10.865], [5.282, 5.114, 9.644], [0.353, 3.848, 6.2], [1.536, 0.612, 8.789], [5.041, 6.431, 7.267], [4.896, 1.866, 12.047], [3.737, 4.37, 6.43], [3.54, 6.862, 12.66], [5.783, 1.675, 5.859], [3.136, 2.977, 5.865], [9.729, 2.273, 16.091], [4.432, 2.27, 5.132], [3.456, 3.444, 13.414], [7.929, 3.869, 6.202], [3.694, 5.183, 10.003], [1.208, 0.197, 10.317], [6.676, 9.743, 7.816], [6.801, 7.912, 6.074], [5.627, 1.62, 7.493], [6.175, 0.134, 5.417], [5.606, 4.326, 12.095], [0.434, 5.36, 6.817], [0.163, 8.031, 6.124], [10.163, 8.423, 9.277], [0.459, 9.273, 10.385], [7.925, 3.753, 14.631], [2.775, 8.291, 12.528], [0.928, 6.899, 7.03], [2.892, 5.455, 8.607], [7.207, 5.324, 6.092], [5.661, 0.604, 11.415], [1.099, 7.128, 17.219], [3.39, 3.733, 10.734], [5.04, 7.095, 13.283], [9.799, 3.472, 19.38], [1.309, 0.875, 22.644], [10.053, 8.98, 24.654], [0.848, 2.464, 18.602], [3.665, 5.306, 17.818], [3.056, 2.291, 23.128], [0.88, 4.321, 14.819], [3.058, 3.519, 17.241], [6.558, 0.921, 24.599], [6.896, 10.024, 20.323], [10.054, 7.54, 23.131], [2.552, 10.598, 13.627], [7.923, 4.458, 19.992], [8.406, 6.335, 20.517], [4.805, 8.654, 22.84], [1.767, 9.572, 20.436], [1.301, 0.918, 20.116], [3.06, 7.416, 21.043], [4.806, 10.128, 24.229], [8.317, 6.126, 22.645], [3.056, 0.922, 24.6], [8.302, 8.652, 22.843], [0.99, 3.516, 16.593], [3.13, 1.686, 20.812], [9.999, 7.468, 21.044], [6.552, 8.98, 24.657], [4.805, 3.406, 22.837], [6.557, 6.17, 24.6], [4.806, 4.877, 24.228], [1.272, 6.344, 20.567], [5.129, 4.683, 19.301], [10.058, 6.171, 24.604], [3.056, 6.172, 24.602], [3.056, 8.982, 24.655], [8.317, 0.874, 22.645], [1.308, 6.124, 22.645], [10.058, 0.92, 24.602], [6.115, 10.541, 15.883], [10.283, 5.034, 20.484], [8.306, 3.403, 22.842], [4.559, 9.622, 19.55], [4.884, 5.551, 16.138], [7.675, 6.822, 15.406], [1.305, 8.653, 22.844], [5.49, 8.729, 16.902], [2.811, 8.846, 18.971], [3.054, 7.542, 23.129], [6.553, 7.541, 23.131], [1.306, 10.127, 24.23], [2.731, 5.217, 19.762], [9.468, 2.076, 13.362], [9.944, 4.494, 17.644], [4.81, 0.878, 22.644], [10.058, 3.73, 24.652], [8.306, 10.126, 24.23], [6.554, 3.732, 24.653], [1.309, 3.403, 22.84], [1.308, 4.876, 24.229], [8.386, 0.773, 20.468], [3.058, 3.731, 24.654], [7.069, 4.177, 17.335], [4.631, 6.232, 20.499], [6.555, 2.293, 23.129], [9.867, 10.555, 19.286], [10.093, 2.066, 20.986], [8.309, 4.876, 24.229], [4.966, 0.785, 20.521], [6.586, 2.089, 20.953], [6.572, 3.307, 19.038], [10.057, 2.29, 23.128], [4.807, 6.127, 22.643], [4.266, 7.141, 18.719], [10.386, 3.169, 11.766], [7.888, 7.079, 18.702], [10.253, 9.843, 15.654], [2.262, 10.707, 18.285], [1.868, 1.723, 15.86], [8.433, 5.828, 17.062], [9.392, 8.002, 14.834], [9.352, 0.479, 17.242], [6.477, 7.096, 20.952], [0.279, 6.813, 13.994], [7.724, 1.052, 15.011], [6.478, 8.711, 18.709], [1.823, 10.077, 15.695], [5.632, 7.364, 15.373], [8.292, 2.095, 18.884], [5.211, 1.763, 18.726], [7.16, 0.297, 11.867], [6.256, 9.23, 14.447], [7.439, 10.241, 17.402], [9.151, 10.708, 12.517], [3.489, 1.777, 14.505], [6.106, 3.992, 15.491], [3.956, 10.587, 15.929], [5.26, 2.132, 15.642], [1.193, 7.392, 18.837], [1.836, 5.699, 16.984], [3.577, 1.566, 17.457], [6.62, 8.56, 12.538], [8.71, 8.822, 13.037], [2.686, 5.96, 13.666]]}, "run_times": ["melt and quench of 2 cells with the learned potential PET-MAD, 64 runs (174 atoms): 3,226 to 5,689 s each on 4 vCPUs (AMD EPYC, Intel Xeon).", "r²SCAN relaxation, 127 runs (174 atoms): 132 to 1,174 s each on 16 vCPUs (AMD EPYC, Intel Xeon).", "HSE06 single point, 4 runs (174 atoms): 539 to 1,012 s each on 16 vCPUs (AMD EPYC, Intel Xeon)."]}